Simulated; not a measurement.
{"formula": "ScPt2Si", "space_group": "Cmcm", "property": "surface energy and work function", "of": {"face": "(1 0 0)", "termination": "ScPt2Si, with ScPt2Si at 1.85 Å beneath it as cut"}, "method": {"name": "r²SCAN on a slab", "program": "dft", "known_error": "In our r²SCAN tests, work functions were 0.2 eV too low on average and up to 0.7 (37 faces of 16 crystals), and five elements' mean surface energies within 21% of measurement; compounds' are untested."}, "notes": ["The surface stress is rough: in our test on one face of a metal, it went from 0.8 to 1.9 N/m with the mesh and the thickness.", "The cut breaks 23.3 Sc–Pt (2.92 to 2.97 Å), 11.7 Pt–Si (2.50 Å), 5.8 Pt–Pt (2.94 Å) and 5.8 Sc–Si (2.84 Å) bonds per nm², for the two new faces together.", "The slab is bare and stoichiometric. A learned potential (PET-OMat) chose its cut and starting positions, from which r²SCAN relaxed it. A reconstruction may have been missed, and no other thickness was tried.", "The values leave out spin–orbit coupling."], "values": {"surface_energy_J_per_m2": 1.9, "work_function_eV": 4.28, "tensile_surface_stress_averaged_over_directions_N_per_m": 1.9, "outer_atoms_move_out_from_slab_middle_A": {"Sc": -0.21, "Pt": -0.13, "Si": 0.17}}, "structure": {"cell": {"a": 3.705, "b": 9.834, "c": 6.971}, "sites": [["Sc", "4c", 0, 0.049, 0.25], ["Pt", "8f", 0, 0.361, 0.0481], ["Si", "4c", 0, 0.7677, 0.25]], "relaxed_in": "r²SCAN", "starting_structure": "a calculated one from the Materials Project", "slab": {"atoms": 48, "thickness_A": 11.1, "surface_cell": {"a": 6.97, "b": 9.83, "gamma": 90.0}}}, "ground_state": {"method": "r²SCAN", "program": "dft", "energy_above_hull_meV_per_atom": 0, "magnetic_order": "none"}, "run_times": {"this_property": ["The learned potential PET-OMat, first guess at the structure, which DFT may not use (8 atoms): 8 s on 4 vCPUs (AMD EPYC).", "The learned potential PET-OMat, screening and relaxations of candidate slabs, 3 runs (at most 112 atoms): from 31 s (1 face) to 4.0 min (13 faces) on 16 vCPUs, summing to 5.1 min.", "r²SCAN relaxation in a fixed cell, 4 runs (cell with vacuum): from 36 s (16 atoms, 100 k-points, 5 steps) to 86 s (32 atoms, 35 k-points, 6 steps) on 16 vCPUs (AMD EPYC), summing to 4.1 min.", "r²SCAN single point, 8 runs: from 14 s (8 atoms, 2,250 k-points) to 1.8 min (32 atoms, 88 k-points, cell with vacuum) on 16 vCPUs (AMD EPYC), summing to 5.7 min.", "Together these used 4.0 vCPU-hours.", "These runs were for 4 cuts of its faces together."]}}